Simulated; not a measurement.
{"material": "Ga0.75Sc0.25N with Al on 25% of the cation sites, stress-free", "series": ["Ga0.75Sc0.25N with n Al on cation sites, in a cell of 48 formula units, stress-free: the number n changes"], "method": "Plane-wave PAW DFT in our DFT code, with static nuclei, in a neutral periodic cell of 48 formula units, Ga24Sc12Al12N48. Structures were searched with the learned potential PET-MAD, which also proposed the steps, and relaxed on r²SCAN+rVV10's forces at the k-point (¼, ¼, ¼). Values in r²SCAN, PBEsol and LDA are each relaxed again in that functional, on its own lattice, and HSE06's are single points on the r²SCAN+rVV10 structures. Energies, gaps and charges are taken on four k-points that include Γ, after a search for lower electronic states, which also tries spin in the main method, and in the others if the gap is narrow. A gap is between the last filled and the first empty level there, a defect's included. The smooth cutoff is centred at 570 eV, or 510 eV in HSE06. The cell's size and c/a are free, and it keeps its hexagonal shape. The cations are in one fixed quasi-random arrangement. Coordinations are Hoppe's effective ones, with their weighted bond lengths. The dopants' and vacancies' sites aren't searched again in the reversed state, so it can differ in energy. Uniform reversal is a climbing elastic band on which the columns of atoms along c are held in step. The atoms are otherwise free. A barrier is its top over the starting state. That top wasn't tested for a second unstable direction, so a lower way may lie beside it. The polarisation is half the charge that a reversal moves along c, by Berry phases. Those phases, and the images' and the reversed state's energies, are at (¼, ¼, ¼). The steepest slope is the field along c at which the band's own path would run downhill throughout. Nothing is relaxed in a field, so it only estimates the intrinsic coercive field. Real films switch by nuclei and moving walls, at lower fields. The free path holds no atoms, and its barrier depends on the cell's size. It was searched with PET-MAD, on which its way between the saddles rests. The other methods have only the saddle that is highest in the main one.", "known_errors": ["The checks against measurements give mean differences, for r²SCAN+rVV10 unless another method is named. Our marks were set beforehand. A value's is in brackets, and changes between compositions or stresses have to be within 50% of their size, with 80% going the right way.", "The polarisation, against the remanent one of AlScN, AlBN, AlYN, AlGdN, GaScN and ZnMgO films: 7% off on 15 values (mark 10%); the changes are 37% off; 6 of 6 go the right way. This met our marks.", "The steepest slope of a uniform reversal's energy against its polarisation, in stress-free cells, against alloy films' coercive fields: 4.0 times as large on 9 values (mark 50%). This missed our marks. In clamped AlScN it's 6 times. Films switch by nuclei and moving walls.", "That slope's relative changes, against those of coercive fields: the changes are 39% off; 12 of 14 go the right way. This met our marks.", "Barriers have no measured values. Other dopants weren't checked, nor the effects of vacancies.", "VASP's r²SCAN+rVV10 differs by 1% on 6 barriers (of 228 meV per formula unit on average).", "In undoped crystals, on 24 barriers (of 409 meV per formula unit on average), the differences from the RPA are 3% for r²SCAN+rVV10, 4% for r²SCAN, 8% for PBEsol, 4% for LDA and 2% for HSE06.", "The free path is searched twice, the second time harder, and the lower sound one is kept. ", "Our DFT code warns that the Berry phases' mesh is coarse, but 2×2×4 k-points changed 7 polarisations by 0.2% at most.", "Another quasi-random arrangement of the dopants changed 12 uniform barriers by 4% on average, and 19 meV per formula unit at most."], "starting_state": {"r²SCAN+rVV10": {"a_A": 3.252, "c_A": 5.129, "c_over_a": 1.577, "mean_u": 0.386, "least_and_most_buckling_of_a_column_A": [0.43, 0.66], "volume_per_cation_site_A3": 23.48, "by_element": {"Ga": {"coordination": 4.0, "bond_A": 1.954, "bader_charge_e": 1.64}, "Al": {"coordination": 4.0, "bond_A": 1.904, "bader_charge_e": 2.5}, "Sc": {"coordination": 4.0, "bond_A": 2.074, "bader_charge_e": 1.89}, "N": {"coordination": 3.9, "bond_A": 1.962, "bader_charge_e": -1.92}}}, "gap_eV": {"r²SCAN+rVV10": 3.32, "HSE06": 4.13}}, "uniform_reversal": {"by the layered hexagonal structure": {"motion": "Each buckled layer flattens, and buckles the other way.", "barrier_meV_per_formula_unit": {"r²SCAN+rVV10": 222.9, "r²SCAN": 234.1, "PBEsol": 196.9, "LDA": 196.8, "HSE06": 228.3}, "polarisation_uC_per_cm2": {"r²SCAN+rVV10": 120.3, "r²SCAN": 120.3, "PBEsol": 120.2, "LDA": 122.1}, "steepest_slope_as_a_field_there_and_back_MV_per_cm": {"r²SCAN+rVV10": [23.9, 23.7], "r²SCAN": [25.2, 24.7], "PBEsol": [21.4, 21.3], "LDA": [21.5, 21.4]}, "reversed_state's_energy_meV_per_formula_unit": {"r²SCAN+rVV10": 2.1, "r²SCAN": 1.9, "PBEsol": 1.7, "LDA": 2.0}, "r²SCAN+rVV10": {"anions'_mean_travel_against_the_cations_A": 1.173, "effective_charge_of_an_anion_over_that_travel_e": -3.0, "images": {"charge_switched_uC_per_cm2": [0.0, 6.9, 16.6, 30.1, 49.9, 79.7, 120.6, 161.8, 191.1, 210.9, 224.3, 233.8, 240.5], "energy_meV_per_formula_unit": [0.0, 10.6, 41.2, 88.2, 146.2, 200.1, 222.8, 199.5, 146.1, 88.5, 41.9, 12.3, 2.1], "largest_force_left_eV_per_A": 0.02}}, "top": {"r²SCAN+rVV10": {"a_A": 3.409, "c_A": 4.452, "c_over_a": 1.306, "mean_u": 0.5006, "least_and_most_buckling_of_a_column_A": [-0.01, 0.0], "volume_per_cation_site_A3": 22.41, "by_element": {"Ga": {"coordination": 4.1, "bond_A": 1.996, "bader_charge_e": 1.68}, "Al": {"coordination": 4.3, "bond_A": 1.96, "bader_charge_e": 2.51}, "Sc": {"coordination": 4.7, "bond_A": 2.118, "bader_charge_e": 1.89}, "N": {"coordination": 4.3, "bond_A": 2.012, "bader_charge_e": -1.94}}}, "gap_eV": {"r²SCAN+rVV10": 2.39, "HSE06": 3.15}}}}, "lowest_free_path_found": {"search": "PET-MAD relaxed 10 paths, towards 1 reversed state. The one that was kept, by its r²SCAN+rVV10 top, began as the route by the layered hexagonal structure, taken by single columns. It has 19 high summits in PET-MAD, of which r²SCAN+rVV10 refined 1.", "barrier_meV_per_formula_unit": {"r²SCAN+rVV10": 84.8, "r²SCAN": 81.0, "PBEsol": 79.2, "LDA": 83.7, "HSE06": 79.0}, "r²SCAN+rVV10": {"barrier_eV_per_cell": 4.07, "barrier_over_the_lowest_uniform_one": 0.38, "columns_at_the_top": {"under a fifth of the way": 14, "on their way": 1, "over four fifths of the way": 9}}, "top": {"r²SCAN+rVV10": {"a_A": 3.27, "c_A": 5.155, "c_over_a": 1.577, "mean_u": 0.4793, "least_and_most_buckling_of_a_column_A": [-0.66, 0.67], "volume_per_cation_site_A3": 23.87, "by_element": {"Ga": {"coordination": 3.9, "bond_A": 1.95, "bader_charge_e": 1.65}, "Al": {"coordination": 4.0, "bond_A": 1.901, "bader_charge_e": 2.5}, "Sc": {"coordination": 4.0, "bond_A": 2.075, "bader_charge_e": 1.9}, "N": {"coordination": 3.8, "bond_A": 1.958, "bader_charge_e": -1.92}}}, "gap_eV": {"r²SCAN+rVV10": 2.99, "HSE06": 3.77}}}, "changes": {"from": "GaN with Sc on 25% of the cation sites, stress-free", "the barrier to uniform reversal by the layered hexagonal structure, in meV per formula unit": {"r²SCAN+rVV10": -45.3, "r²SCAN": -44.7, "PBEsol": -51.4, "LDA": -55.3, "HSE06": -47.8, "methods_agree_on_the_sign": "yes"}, "the barrier on the lowest free path found, in meV per formula unit": {"r²SCAN+rVV10": -10.6, "r²SCAN": -9.7, "PBEsol": -9.5, "LDA": -10.7, "HSE06": -9.1, "methods_agree_on_the_sign": "yes"}, "the polarisation that reverses by the layered hexagonal structure, in μC/cm²": {"r²SCAN+rVV10": -1.1, "r²SCAN": -0.8, "PBEsol": -1.3, "LDA": -1.6, "methods_agree_on_the_sign": "yes"}}, "r²SCAN+rVV10_structure_at_the_top_by_the_layered_hexagonal_structure": {"cell_A": [[10.227, 0.0, 0.0], [0.0, 11.809, 0.0], [0.0, 0.0, 8.905]], "fractional_positions": {"Ga": "0.9949 0.0055 0.9728; 0.9993 0.1642 0.2238; 0.1639 0.4137 0.2204; 0.9944 0.0009 0.4709; 0.9932 0.1695 0.7195; 0.9978 0.4985 0.9715; 0.1599 0.9192 0.2217; 0.9973 0.5001 0.4713; 0.1610 0.7505 0.4704; 0.9943 0.6650 0.7176; 0.1593 0.9185 0.7206; 0.3285 0.1717 0.2225; 0.5013 0.4121 0.2226; 0.3319 0.4962 0.9669; 0.5050 0.7449 0.9682; 0.5031 0.9209 0.2221; 0.5063 0.7514 0.4736; 0.5060 0.9154 0.7204; 0.8359 0.2518 0.9683; 0.6699 0.1606 0.2252; 0.8316 0.2479 0.4748; 0.8348 0.7482 0.9752; 0.6710 0.5002 0.4738; 0.8359 0.9146 0.7162", "Al": "0.1591 0.2534 0.9659; 0.1587 0.2510 0.4764; 0.1562 0.4172 0.7203; 0.0003 0.6685 0.2269; 0.5060 0.2469 0.4744; 0.6722 0.9983 0.4730; 0.6726 0.1652 0.7181; 0.8359 0.4186 0.7218; 0.6706 0.5034 0.9672; 0.8381 0.9153 0.2293; 0.8371 0.7516 0.4681; 0.6768 0.6691 0.7185", "Sc": "0.1564 0.7516 0.9708; 0.3296 0.0004 0.9718; 0.5043 0.2519 0.9762; 0.3338 0.9994 0.4701; 0.3288 0.1731 0.7195; 0.5088 0.4184 0.7201; 0.3333 0.6672 0.2209; 0.3289 0.4905 0.4699; 0.3345 0.6683 0.7190; 0.6736 0.9950 0.9703; 0.8354 0.4135 0.2220; 0.6701 0.6693 0.2239", "N": "0.9959 0.0012 0.2236; 0.1616 0.2500 0.2219; 0.0006 0.1663 0.4726; 0.1516 0.4088 0.4782; 0.9952 0.0033 0.7206; 0.1510 0.2576 0.7213; 0.9997 0.1709 0.9712; 0.1631 0.4150 0.9635; 0.0091 0.5068 0.2219; 0.1573 0.7544 0.2198; 0.9974 0.6655 0.4645; 0.1557 0.9140 0.4710; 0.9970 0.5006 0.7216; 0.1549 0.7531 0.7218; 0.9881 0.6597 0.9808; 0.1538 0.9243 0.9718; 0.3323 0.0036 0.2231; 0.5027 0.2448 0.2307; 0.3303 0.1814 0.4741; 0.5133 0.4090 0.4736; 0.3325 0.9941 0.7203; 0.5135 0.2438 0.7190; 0.3203 0.1772 0.9691; 0.5054 0.4264 0.9687; 0.3327 0.4873 0.2218; 0.5013 0.7603 0.2239; 0.3329 0.6712 0.4709; 0.5134 0.9158 0.4735; 0.3213 0.4918 0.7157; 0.5168 0.7503 0.7185; 0.3376 0.6625 0.9698; 0.5007 0.9065 0.9695; 0.6728 0.9970 0.2287; 0.8327 0.2401 0.2268; 0.6655 0.1608 0.4787; 0.8328 0.4163 0.4787; 0.6734 0.0014 0.7153; 0.8293 0.2541 0.7167; 0.6785 0.1678 0.9644; 0.8315 0.4166 0.9656; 0.6599 0.4957 0.2114; 0.8453 0.7554 0.2356; 0.6738 0.6656 0.4766; 0.8314 0.9152 0.4644; 0.6832 0.5094 0.7302; 0.8346 0.7516 0.7088; 0.6723 0.6657 0.9664; 0.8438 0.9085 0.9818"}}, "run_times": ["one route's r²SCAN+rVV10 relaxations and elastic bands in our DFT code, with starts and steps from PET-MAD (96 atoms): 685 s on 8 vCPUs (AMD EPYC).", "a search for paths with PET-MAD, and its r²SCAN+rVV10 saddles in our DFT code, 2 runs (96 atoms): 3,597 to 4,528 s each on 16 vCPUs (AMD EPYC, Intel Xeon).", "r²SCAN+rVV10 single points in our DFT code, with a search for lower electronic states and Bader charges (96 atoms): 1,925 s on 8 vCPUs (Intel Xeon).", "the phases, bands and saddle relaxed again in r²SCAN, in our DFT code, with steps from PET-MAD (96 atoms): 1,227 s on 8 vCPUs (Intel Xeon).", "r²SCAN single points in our DFT code, with a search for lower electronic states (96 atoms): 337 s on 8 vCPUs (AMD EPYC).", "the phases, bands and saddle relaxed again in PBEsol, in our DFT code, with steps from PET-MAD (96 atoms): 508 s on 8 vCPUs (Intel Xeon).", "PBEsol single points in our DFT code, with a search for lower electronic states (96 atoms): 135 s on 8 vCPUs (Intel Xeon).", "the phases, bands and saddle relaxed again in LDA, in our DFT code, with steps from PET-MAD (96 atoms): 490 s on 8 vCPUs (Intel Xeon).", "LDA single points in our DFT code, with a search for lower electronic states (96 atoms): 141 s on 8 vCPUs (Intel Xeon).", "HSE06 single points in our DFT code, with a search for lower electronic states (96 atoms): 3,115 s on 16 vCPUs (Intel Xeon).", "r²SCAN+rVV10 single points in our DFT code, with a search for lower electronic states and Berry phases (96 atoms): 600 s on 16 vCPUs (Intel Xeon).", "r²SCAN single points in our DFT code, with a search for lower electronic states and Berry phases (96 atoms): 616 s on 8 vCPUs (Intel Xeon).", "PBEsol single points in our DFT code, with a search for lower electronic states and Berry phases (96 atoms): 205 s on 8 vCPUs (Intel Xeon).", "LDA single points in our DFT code, with a search for lower electronic states and Berry phases (96 atoms): 227 s on 8 vCPUs (Intel Xeon)."]}